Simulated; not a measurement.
{"material": "amorphous Al₀.₈Sm₀.₂O₁.₅ on GaN", "family": "amorphous insulators on GaN and silicon carbide", "design": {"channel": "GaN", "host": "Al", "guest": "Sm", "share": 0.2, "nitrogen": 0}, "what": "one cell of amorphous Al₀.₈Sm₀.₂O₁.₅", "formula": "Al37Sm9O69", "method": "Quenched from the melt with the learned potential PET-MAD, which also gave the vibrations, and relaxed with its cell in r²SCAN (our DFT code). The gap with vibrations is from one snapshot, so its difference from the gap at rest is noisy. A gap is at Γ. It passes over one filled level for every 20 anions, and up to as many empty ones that are spread over fewer than ten atoms. Our DFT code is version 0.2.0, and VASP is version 6.6.1, in our patched build r10. PET-MAD gives forces in two ways, as the gradient of its energy and by a quicker direct prediction, which needn't agree with it. This cell was quenched with the gradient, and the glasses in the method's own check against measurements with the direct forces. The optical permittivity is from r²SCAN in VASP.", "check_against_measurements": {"summary": "Barriers for holes were compared with 18 photoemission values from three groups, mostly of simple oxides on GaN. A change of insulator within one group's values was 0.63 eV off, against 1.03 eV for predicting no change, but among the metal oxides alone it was hardly better than predicting no change. Barriers for electrons failed the same check (1.6 eV off, no better than no change), and oxynitrides, the interface's own dipole and the other properties are unchecked.", "properties": {"barrier for holes": {"bar": "missed, with an error in a change of 0.63 eV, where 0.5 was allowed and predicting no change gives 1.03", "least_change_taken_as_resolved": "0.65 eV"}}, "failed": {"barrier for electrons": "an error in a change of 1.63 eV, against a bar of 0.50 and 1.60 for predicting no change"}}, "known_limit": "Against 12 measured cases on GaN and SiC, ten of this method's conduction edges were within about 0.8 eV, as often high as low. MgO's was about 3 eV too low, and that of an oxide of Al and Ti 1.5 eV too high. So a change in the barrier for electrons between insulators was no better than predicting none. Where our DFT code holds a lanthanide's 4f shell in the core, it uses pslibrary's PAW files with an added f projector. That projector was set by agreement with VASP, so a repeat in VASP isn't wholly independent.", "caveats": ["The learned potential treated Sm as Y. DFT has Sm with its 4f shell in the core, so the edges leave out any 4f levels.", "By our own rule, a cell is partly crystallised if its cations' strongest Bragg peak is over half a perfect crystal's. Glassy ones have 0.15 to 0.4 of it, and some lie between.", "The hybrid's gaps of these glasses can miss those of real films by about 2 eV either way. Silica's is 9.9 eV against a measured 8.9 (Afanas'ev and Stesmans, 2000), and MgO's barriers on GaN are 2.3 eV for holes and 0.1 for electrons, against a measured 1.2 and 2.8 (Supardan and colleagues, 2019)."], "quench_ps": 13.8, "partly_crystallised": false, "density_g_cm3": 4.037, "optical_permittivity_zz": 2.983, "gap_ev": {"r2scan": 4.375, "hse06": 5.447, "dielectric_dependent_pbe0": 7.021, "dielectric_dependent_pbe0_with_vibrations": 6.615}, "cations": {"Al": {"anions_around": 4.405, "median_bond_angstrom": 1.789}, "Sm": {"anions_around": 7.111, "median_bond_angstrom": 2.393}}, "largest_force_left_ev_angstrom": 0.047, "structure_from_learned_potential": {"lattice_angstrom": [[11.18, 0.0, 0.0], [0.0, 11.18, 0.0], [0.0, 0.0, 11.18]], "sites_fractional": [["O", 0.0473, 0.3294, 0.0041], ["Al", 0.6767, 0.3262, 0.5335], ["O", 0.6308, 0.1679, 0.7632], ["O", 0.2119, 0.645, 0.718], ["Al", 0.0041, 0.6912, 0.0178], ["O", 0.0342, 0.3277, 0.7163], ["Sm", 0.919, 0.8816, 0.2248], ["Sm", 0.0415, 0.9522, 0.5291], ["Al", 0.0707, 0.431, 0.3746], ["O", 0.7726, 0.2408, 0.4347], ["O", 0.3698, 0.5069, 0.5944], ["Al", 0.1788, 0.0283, 0.2495], ["O", 0.0095, 0.6111, 0.8738], ["Al", 0.3839, 0.9985, 0.0839], ["O", 0.9048, 0.5765, 0.069], ["Sm", 0.5338, 0.5582, 0.7232], ["Al", 0.2985, 0.8578, 0.4254], ["Al", 0.1663, 0.2464, 0.6717], ["O", 0.4291, 0.9471, 0.4234], ["Al", 0.2888, 0.5245, 0.2891], ["O", 0.2313, 0.7879, 0.295], ["O", 0.9267, 0.8389, 0.978], ["O", 0.5621, 0.6304, 0.2835], ["O", 0.8028, 0.6994, 0.2761], ["O", 0.6416, 0.0479, 0.4104], ["Al", 0.0925, 0.701, 0.3342], ["O", 0.6064, 0.7792, 0.0698], ["O", 0.9088, 0.0566, 0.328], ["Al", 0.658, 0.7563, 0.2522], ["O", 0.1245, 0.1357, 0.5673], ["O", 0.721, 0.9018, 0.22], ["Al", 0.2772, 0.6284, 0.5524], ["O", 0.6649, 0.6892, 0.8215], ["O", 0.9986, 0.8148, 0.3912], ["O", 0.9345, 0.4268, 0.4865], ["O", 0.618, 0.4144, 0.8229], ["O", 0.3534, 0.216, 0.4239], ["Al", 0.604, 0.0108, 0.7627], ["Al", 0.6454, 0.9301, 0.0887], ["O", 0.8544, 0.0251, 0.5566], ["O", 0.8497, 0.2017, 0.1419], ["Al", 0.9171, 0.407, 0.6429], ["Al", 0.5397, 0.3533, 0.9474], ["O", 0.0612, 0.7253, 0.1699], ["Al", 0.1657, 0.6055, 0.8667], ["Al", 0.7789, 0.9199, 0.639], ["Sm", 0.5751, 0.4346, 0.2499], ["O", 0.2622, 0.8857, 0.7948], ["O", 0.3161, 0.8628, 0.0657], ["O", 0.7674, 0.95, 0.7947], ["O", 0.8327, 0.7818, 0.6045], ["Al", 0.7228, 0.2908, 0.8003], ["O", 0.1611, 0.73, 0.9758], ["O", 0.034, 0.8576, 0.7314], ["Al", 0.5307, 0.6669, 0.4375], ["Al", 0.1966, 0.1873, 0.4316], ["O", 0.2015, 0.8032, 0.5493], ["O", 0.8624, 0.2895, 0.8695], ["O", 0.1963, 0.9908, 0.4028], ["O", 0.6123, 0.6142, 0.5608], ["Al", 0.2311, 0.7523, 0.1357], ["Al", 0.1744, 0.7985, 0.7031], ["O", 0.3188, 0.2779, 0.6505], ["Al", 0.3, 0.2146, 0.9231], ["Al", 0.0161, 0.2393, 0.8676], ["O", 0.7432, 0.0313, 0.0187], ["O", 0.7817, 0.4495, 0.2238], ["O", 0.1946, 0.5869, 0.4121], ["O", 0.3218, 0.6166, 0.1573], ["Sm", 0.4762, 0.1183, 0.3157], ["O", 0.2864, 0.2784, 0.0597], ["Sm", 0.804, 0.6262, 0.4965], ["O", 0.4058, 0.4467, 0.3596], ["Al", 0.3797, 0.5587, 0.0198], ["Al", 0.1782, 0.3849, 0.0737], ["O", 0.4324, 0.2746, 0.8606], ["Sm", 0.8633, 0.7083, 0.7832], ["O", 0.7748, 0.3339, 0.6554], ["O", 0.1779, 0.3494, 0.4662], ["O", 0.5283, 0.3077, 0.5788], ["Al", 0.3843, 0.9688, 0.8251], ["O", 0.6267, 0.7942, 0.4113], ["Al", 0.464, 0.2224, 0.7052], ["Al", 0.8764, 0.578, 0.22], ["O", 0.0804, 0.9762, 0.1395], ["Al", 0.5612, 0.7512, 0.9199], ["O", 0.6684, 0.2792, 0.997], ["Al", 0.3601, 0.3615, 0.5089], ["O", 0.9823, 0.077, 0.9001], ["O", 0.1737, 0.1986, 0.829], ["O", 0.3225, 0.0622, 0.2075], ["O", 0.5333, 0.0341, 0.1142], ["Al", 0.9669, 0.1827, 0.2479], ["O", 0.6225, 0.9325, 0.6241], ["O", 0.9881, 0.5714, 0.3306], ["Al", 0.7902, 0.0876, 0.428], ["O", 0.1194, 0.1693, 0.2884], ["O", 0.33, 0.0583, 0.9458], ["O", 0.1701, 0.4412, 0.2242], ["O", 0.6971, 0.4453, 0.4298], ["Sm", 0.8619, 0.3767, 0.0439], ["O", 0.4456, 0.0625, 0.7195], ["O", 0.9662, 0.333, 0.2925], ["Al", 0.8312, 0.373, 0.3671], ["O", 0.6071, 0.2381, 0.2245], ["O", 0.239, 0.4995, 0.9618], ["Al", 0.6955, 0.1701, 0.108], ["O", 0.3889, 0.7184, 0.4764], ["O", 0.4424, 0.6455, 0.9032], ["O", 0.8725, 0.5556, 0.6691], ["Al", 0.5724, 0.9252, 0.4756], ["O", 0.4907, 0.453, 0.0581], ["Sm", 0.1272, 0.939, 0.9413], ["Al", 0.8586, 0.9829, 0.9206], ["O", 0.5253, 0.9053, 0.8685]]}, "structure_after_r2scan": {"lattice_angstrom": [[11.288, 0.055, -0.153], [0.055, 11.42, 0.164], [-0.153, 0.164, 11.03]], "sites_fractional": [["O", 0.0537, 0.3285, 0.9992], ["Al", 0.672, 0.3218, 0.533], ["O", 0.6316, 0.167, 0.7621], ["O", 0.2163, 0.6423, 0.7232], ["Al", 0.0083, 0.697, 0.019], ["O", 0.034, 0.321, 0.7126], ["Sm", 0.9193, 0.8847, 0.2213], ["Sm", 0.0432, 0.9516, 0.5317], ["Al", 0.0646, 0.4337, 0.3756], ["O", 0.7705, 0.2405, 0.4356], ["O", 0.3631, 0.5023, 0.592], ["Al", 0.1767, 0.0305, 0.2483], ["O", 0.0137, 0.606, 0.8838], ["Al", 0.3809, 0.9912, 0.0858], ["O", 0.8911, 0.5992, 0.0649], ["Sm", 0.5208, 0.5642, 0.7238], ["Al", 0.2999, 0.8538, 0.4233], ["Al", 0.1666, 0.2444, 0.6706], ["O", 0.4278, 0.9439, 0.4214], ["Al", 0.2828, 0.5195, 0.2894], ["O", 0.2343, 0.7803, 0.2958], ["O", 0.9286, 0.844, 0.9761], ["O", 0.5635, 0.6351, 0.2843], ["O", 0.7989, 0.701, 0.2782], ["O", 0.6408, 0.0484, 0.4109], ["Al", 0.0942, 0.6992, 0.3331], ["O", 0.6083, 0.7855, 0.0768], ["O", 0.9073, 0.0615, 0.3303], ["Al", 0.6562, 0.7613, 0.2502], ["O", 0.1276, 0.1385, 0.5628], ["O", 0.7199, 0.9054, 0.2236], ["Al", 0.2769, 0.628, 0.5492], ["O", 0.6522, 0.6879, 0.833], ["O", 0.9982, 0.8044, 0.3946], ["O", 0.9293, 0.4337, 0.4903], ["O", 0.6094, 0.4105, 0.8136], ["O", 0.3465, 0.2196, 0.4208], ["Al", 0.6063, 0.0126, 0.7609], ["Al", 0.6436, 0.937, 0.0888], ["O", 0.851, 0.0203, 0.5582], ["O", 0.8581, 0.2103, 0.1366], ["Al", 0.9102, 0.4021, 0.6492], ["Al", 0.5381, 0.3502, 0.9431], ["O", 0.0667, 0.7256, 0.1684], ["Al", 0.1669, 0.6062, 0.8714], ["Al", 0.7779, 0.9172, 0.643], ["Sm", 0.5738, 0.4387, 0.2501], ["O", 0.2815, 0.8792, 0.7896], ["O", 0.3204, 0.8576, 0.068], ["O", 0.7651, 0.9528, 0.7977], ["O", 0.8346, 0.781, 0.6182], ["Al", 0.7193, 0.2888, 0.8046], ["O", 0.1641, 0.7302, 0.9743], ["O", 0.0568, 0.8679, 0.7332], ["Al", 0.5333, 0.672, 0.4367], ["Al", 0.1932, 0.1996, 0.4294], ["O", 0.2077, 0.7914, 0.5475], ["O", 0.8654, 0.2977, 0.864], ["O", 0.1939, 0.9782, 0.3989], ["O", 0.6153, 0.6135, 0.5613], ["Al", 0.235, 0.75, 0.136], ["Al", 0.1888, 0.795, 0.704], ["O", 0.3182, 0.2757, 0.6515], ["Al", 0.3023, 0.2089, 0.925], ["Al", 0.0156, 0.2383, 0.8653], ["O", 0.7462, 0.0361, 0.0233], ["O", 0.7856, 0.4548, 0.225], ["O", 0.1935, 0.584, 0.4102], ["O", 0.322, 0.6116, 0.1594], ["Sm", 0.4736, 0.1253, 0.3098], ["O", 0.2901, 0.2745, 0.0602], ["Sm", 0.8083, 0.6285, 0.4975], ["O", 0.4018, 0.4426, 0.3595], ["Al", 0.3792, 0.5585, 0.0216], ["Al", 0.1836, 0.3806, 0.0716], ["O", 0.4336, 0.2656, 0.8626], ["Sm", 0.847, 0.6949, 0.801], ["O", 0.7703, 0.33, 0.656], ["O", 0.1735, 0.353, 0.466], ["O", 0.5237, 0.3015, 0.5719], ["Al", 0.3917, 0.9703, 0.8243], ["O", 0.6253, 0.7972, 0.411], ["Al", 0.4656, 0.22, 0.705], ["Al", 0.8699, 0.5851, 0.2186], ["O", 0.0811, 0.979, 0.1358], ["Al", 0.5539, 0.7551, 0.9285], ["O", 0.6741, 0.2796, 0.9831], ["Al", 0.3598, 0.3599, 0.5091], ["O", 0.9753, 0.0825, 0.8943], ["O", 0.1733, 0.1924, 0.8308], ["O", 0.317, 0.0596, 0.2022], ["O", 0.5267, 0.029, 0.1138], ["Al", 0.9661, 0.1866, 0.2527], ["O", 0.6223, 0.93, 0.6251], ["O", 0.9897, 0.571, 0.3234], ["Al", 0.7878, 0.0896, 0.4282], ["O", 0.1187, 0.1688, 0.2873], ["O", 0.331, 0.054, 0.9426], ["O", 0.1675, 0.4385, 0.22], ["O", 0.6933, 0.4409, 0.4303], ["Sm", 0.8717, 0.3912, 0.0377], ["O", 0.4494, 0.0635, 0.7166], ["O", 0.9644, 0.3306, 0.3026], ["Al", 0.8292, 0.3743, 0.3714], ["O", 0.614, 0.2384, 0.2123], ["O", 0.2426, 0.4971, 0.9634], ["Al", 0.7083, 0.1777, 0.1028], ["O", 0.3931, 0.7145, 0.4803], ["O", 0.4351, 0.6556, 0.9131], ["O", 0.8667, 0.5458, 0.6825], ["Al", 0.5722, 0.9257, 0.473], ["O", 0.4906, 0.4508, 0.0491], ["Sm", 0.131, 0.9437, 0.9278], ["Al", 0.8582, 0.9872, 0.9223], ["O", 0.532, 0.9088, 0.8729]]}, "run_times": ["r²SCAN and HSE06 on the channel's crystal in our DFT code (4 atoms): 11 s on 16 vCPUs (Intel Xeon).", "melt and quench of the insulator on the channel with PET-MAD, 10 runs (302 atoms): 1,147 to 1,619 s each on 16 vCPUs (AMD EPYC, Intel Xeon).", "r²SCAN relaxation of the stack in our DFT code, 10 runs (392 atoms): 365 to 788 s each on 16 vCPUs (AMD EPYC, Intel Xeon).", "melt, quench and vibrations of the glass with PET-MAD, on its energy's gradient, 6 runs (115 atoms): 4,555 to 4,854 s each on 4 vCPUs (AMD EPYC).", "r²SCAN relaxation of the glass in our DFT code, 6 runs (115 atoms): 81 to 290 s each on 16 vCPUs (AMD EPYC, Intel Xeon).", "levels of the glass in our DFT code, once with HSE06 and twice with dielectric-dependent PBE0, 6 runs (115 atoms): 168 to 233 s each on 16 vCPUs (AMD EPYC)."]}